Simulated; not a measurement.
{"formula": "Mn7O12", "space_group": "Im-3", "property": "magnetocrystalline anisotropy and orbital moments", "method": {"name": "r²SCAN with spin–orbit coupling, by second variation with a local stand-in for r²SCAN's exchange–correlation kernel in the spins' response", "program": "dft", "known_error": "On 20 ferromagnetic metals in our tests, given their measured structures and orders, it had the measured easy direction for 15 and the anisotropy constant within a factor of two for 10, but another order can reverse its sign."}, "notes": ["These values belong to the calculated collinear order, which may well not be the real one, and another order would have others.", "The finest k-mesh has 216 points, with 111 empty bands and a smearing of 0.1 eV.", "By its cubic symmetry the crystal has no anisotropy of second order.", "An element's sites are numbered as they come in the structure.", "The remaining notes are on the crystal's structure and ground state.", "r²SCAN+U can choose the wrong magnetic order, or give one to a crystal that really has none."], "caution": "The crystal's structure or ground state is in some doubt; see the notes after the results.", "values": {"anisotropy_constant_MJ_per_m3": null}, "structure": {"cell": {"a": 7.247}, "sites": [["Mn", "6b", 0, 0.5, 0.5], ["Mn", "8c", 0.25, 0.25, 0.25], ["O", "24g", 0, 0.1881, 0.3148]], "relaxed_in": "r²SCAN+U (U = 1.7 eV on Mn)", "starting_structure": "a calculated one from the Materials Project"}, "ground_state": {"method": "r²SCAN+U", "program": "dft", "energy_above_hull_meV_per_atom": 41, "magnetic_order": "ferromagnetic", "kind_of_order_is_decided_in_this_method": false}, "notes_on_the_results": {"notes": ["None of the figures below is given as a value, since it is an oxide or a halide that comes out as a metal, which is often false and then spoils the anisotropy.", "Spin–orbit coupling is added to the collinear state by second variation. In r²SCAN the spin moments within atomic spheres are Mn1 3.30, Mn2 2.81, O 0.04 μB. This calculation leaves out the U, so its moments and gap differ from the ground state's. The net spin moment gives μ₀M = 1.53 T.", "Orbital moments within atomic spheres, in second variation, with the spins along a, and positive where parallel to the atom's spin: Mn1 −0.010; Mn2 −0.015 μB.", "The remaining notes are on the crystal's structure and ground state.", "The crystal comes out as a metal with its U, which suits insulators: a U favours moments, and an order of charges or orbitals that would open a gap can be missed."]}, "run_times": {"this_property": ["r²SCAN single point with force-theorem magnetic anisotropy (19 atoms, 6×6×6 k-mesh, spin-polarised): 31 s on 16 vCPUs (Intel Xeon)."]}}